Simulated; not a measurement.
{"formula": "Pt5CuZn6", "space_group": "P2/m", "property": "relaxed structure and formation energy", "method": {"name": "r²SCAN", "program": "our DFT code", "known_error": "On alloys and other crystals with few anions or none in our tests, it missed measured formation enthalpies by 0.05 eV per atom and volumes by 1.5% on average. Its competing phases and elements may have used any of our builds. Put on one zero, their energies agreed within 0.13 meV per atom in nine of ten, but about one magnetic run in fifty ended in another state."}, "notes": ["A learned potential took the relaxation's first steps, and DFT finished it. No distortion of lower symmetry was looked for, except any that an order of spins or orbitals brings, so the crystal may be unstable against one.", "The values with spin–orbit coupling rest on a further run, with no atom moved. All the others leave it out. In our tests on six compounds, our DFT code and VASP differed by 0.01 eV per atom on average in the coupling's effect on the formation energy.", "The hull is built from a list of measured and predicted phases of these elements, in the same method. Most of those were relaxed by a learned potential and then loosely by DFT, which in a few left the potential's cell as it was.", "In our tests the cohesive energies of 22 transition metals missed by 0.4 eV per atom on average, and a compound carries its elements' errors in proportion.", "The states at the Fermi level are averaged over about 0.1 eV.", "A label such as Pt1 counts that element's sites, in the structure's order.", "The formation energy is relative to fcc Pt, fcc Cu and hcp Zn."], "caution": "Some of these results are doubtful; see the notes after them.", "structure": {"cell": {"a": 4.504, "b": 5.634, "c": 6.639, "beta": 96.34}, "sites": [["Pt", "1a", 0, 0, 0], ["Pt", "2m", 0.331, 0, 0.6691], ["Pt", "2n", 0.3255, 0.5, 0.6766], ["Cu", "1b", 0, 0.5, 0], ["Zn", "2j", 0.5, 0.2505, 0], ["Zn", "4o", 0.1725, 0.251, 0.3348]], "relaxed_in": "r²SCAN", "before_relaxation": {"source": "a guess, made by putting other elements into another crystal's structure, and relaxing or resizing it with learned potentials", "space_group": "P2/m", "cell": {"a": 4.485, "b": 5.676, "c": 6.643, "beta": 97.47}, "sites": [["Pt", "1a", 0, 0, 0], ["Pt", "2m", 0.3322, 0, 0.6693], ["Pt", "2n", 0.3249, 0.5, 0.6753], ["Cu", "1b", 0, 0.5, 0], ["Zn", "2j", 0.5, 0.2514, 0], ["Zn", "4o", 0.1719, 0.251, 0.334]]}}, "values": {"formation_energy_eV_per_atom": -0.555, "energy_above_hull_meV_per_atom": 0, "cohesive_energy_eV_per_atom": 3.98, "band_gap_eV": 0.0, "states_at_fermi_level_per_eV_per_atom": 0.2, "unenhanced_sommerfeld_coefficient_mJ_per_K2_per_mol_of_atoms": 0.48, "density_g_per_cm3": 14.19, "volume_Å3_per_atom": 13.95, "magnetic_order": "none", "formation_energy_with_spin_orbit_eV_per_atom": -0.527, "band_gap_with_spin_orbit_eV": 0.0, "states_at_fermi_level_with_spin_orbit_per_eV_per_atom": 0.21, "dimensions_of_bonding": 3, "is_polar": false, "nearest_neighbours_Å": {"Pt–Zn": 2.61, "Cu–Zn": 2.65}, "neighbours": {"Pt1": "8 Zn (4 at 2.66 and 4 at 2.68 Å), 2 Pt at 2.79 Å and 2 Cu at 2.82 Å [cuboctahedron]", "Pt2": "8 Zn (4 at 2.65, 2 at 2.66 and 2 at 2.67 Å) and 4 Pt (1 at 2.79, 2 at 2.82 and 1 at 2.85 Å) [cuboctahedron]", "Pt3": "8 Zn at 2.61 to 2.69 Å, 1 Cu at 2.73 Å and 3 Pt (2 at 2.82 and 1 at 2.96 Å) [cuboctahedron]", "Cu": "8 Zn (4 at 2.65 and 4 at 2.67 Å) and 4 Pt (2 at 2.73 and 2 at 2.82 Å) [cuboctahedron]", "Zn1": "6 Pt (2 at 2.61, 2 at 2.65 and 2 at 2.66 Å), 2 Cu at 2.65 Å and 4 Zn (2 at 2.80, 1 at 2.81 and 1 at 2.82 Å) [cuboctahedron]", "Zn2": "7 Pt at 2.64 to 2.69 Å, 1 Cu at 2.67 Å and 4 Zn at 2.80 to 2.83 Å [cuboctahedron]"}, "lowest_mixture_of_other_formulas": [{"formula": "PtZn", "space_group": "P4/mmm", "share_of_atoms": 0.667, "formation_energy_eV_per_atom": -0.632, "structure_is_from": "the Materials Project"}, {"formula": "PtCuZn2", "space_group": "I4/mmm", "share_of_atoms": 0.333, "formation_energy_eV_per_atom": -0.401, "structure_is_from": "Alexandria"}], "energy_above_that_mixture_meV_per_atom": 0}, "notes_on_the_results": {"notes": ["Learned potentials relaxed some other structures of this formula and put them higher, and DFT didn't calculate them, so one may still be lower. The nearest is in space group Cmmm, and is estimated to lie about 5 meV per atom higher.", "The relaxed crystal is itself among the listed phases, one built by analogy with a form of Mg₆Pt₅Cu.", "No lower state came from starting with parallel spins."]}, "run_times": {"relaxation_and_ground_state": ["The learned potential PET-MAD, first guess at the structure, which DFT may not use (12 atoms): 7 s on 4 vCPUs (AMD EPYC).", "Our DFT code, r²SCAN single point, 2 runs (12 atoms): 15 s (192 k-points, light settings) and 16 s (60 k-points, spin-polarised) on 4 vCPUs (AMD EPYC).", "Our DFT code, r²SCAN single point, 3 runs (12 atoms): from 9 s (192 k-points, spin-polarised, light settings) to 17 s (540 k-points) on 16 vCPUs (AMD EPYC), summing to 38 s.", "Our DFT code, r²SCAN relaxation, 2 runs (12 atoms): 13 s (250 k-points, 5 steps) and 22 s (540 k-points, 4 steps) on 16 vCPUs (AMD EPYC).", "Our DFT code, r²SCAN single point with band energies (12 atoms, 280 k-points, bands at 387 k-points): 21 s on 16 vCPUs (AMD EPYC).", "Our DFT code, r²SCAN single point with density of states (12 atoms, 112 k-points, 896-point k-mesh for the density of states): 10 s on 16 vCPUs (AMD EPYC).", "Our DFT code, r²SCAN+SOC single point with density of states (12 atoms, 112 k-points, 896-point k-mesh for the density of states): 55 s on 16 vCPUs (AMD EPYC).", "Together these used 45 vCPU-minutes."]}}